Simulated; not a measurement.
{"formula": "SrPdCu2", "space_group": "Pmmn", "property": "Bader charges", "method": {"name": "r²SCAN, with Bader's analysis of the density", "program": "our DFT code", "known_error": "In our tests on over 100 crystals, our DFT code's and VASP's mean charges of an element differed by 0.01 e in the median, and by about 0.3 e at most, in perchlorates, where our DFT code's match a calculation with all the electrons."}, "notes": ["A Bader charge is not an oxidation state: in a salt it's usually smaller, and in an alloy it also counts how the atoms share the space.", "Our own script averages the atoms' charges, and gives any maximum of the density on a bond between two like atoms of a non-metal or metalloid to those atoms.", "Electrons between the atoms, as in an electride, count as an atom's unless the density has a maximum there."], "values": {"mean_charges_e": {"Sr": 1.37, "Pd": -0.9, "Cu": -0.24}, "mean_basin_volumes_Å3": {"Sr": 20.3, "Pd": 25.5, "Cu": 17.4}}, "structure": {"origin_choice": 2, "cell": {"a": 4.258, "b": 6.619, "c": 5.713}, "sites": [["Sr", "2a", 0.25, 0.25, 0.1162], ["Pd", "2b", 0.25, 0.75, 0.3229], ["Cu", "4e", 0.25, 0.0569, 0.5966]], "relaxed_in": "r²SCAN", "starting_structure": "a calculated one from the Alexandria database"}, "ground_state": {"method": "r²SCAN", "program": "our DFT code", "energy_above_hull_meV_per_atom": 52, "magnetic_order": "none"}, "run_times": {"this_property": ["Our DFT code, r²SCAN single point with Bader charges (8 atoms, 588 k-points): 56 s on 4 vCPUs (Intel Xeon)."]}}